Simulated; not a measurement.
{"formula": "AcBr2F", "space_group": "R3m", "property": "band gap", "method": {"name": "HSE06, without phonons or spin–orbit coupling, but for the values that name the coupling", "program": "dft"}, "notes": ["The change that spin–orbit coupling makes to the gap is from HSE06 made self-consistent with it.", "Coordinates of k are in the reciprocal axes of the conventional cell."], "values": {"band_gap_eV": 5.33, "gap_type": "indirect", "valence_top_at": "Γ", "conduction_bottom_at": "zone-boundary point k = (0, 0, 1.5)", "least_direct_gap_eV": 5.55, "least_direct_gap_at": "Γ", "band_gap_with_spin_orbit_eV": 5.2, "least_direct_gap_with_spin_orbit_eV": 5.42}, "structure": {"cell": {"a": 4.359, "c": 20.983}, "sites": [["Ac", "3a", 0, 0, 0], ["Br", "3a", 0, 0, 0.2384], ["Br", "3a", 0, 0, 0.428], ["F", "3a", 0, 0, 0.6665]], "relaxed_in": "r²SCAN+rVV10", "starting_structure": "a calculated one from the Alexandria database"}, "ground_state": {"method": "r²SCAN+rVV10", "program": "dft", "energy_above_hull_meV_per_atom": 14, "band_gap_eV": 4.67, "band_gap_with_spin_orbit_eV": 4.56, "magnetic_order": "none"}, "notes_on_the_results": {"notes": ["The remaining notes are on the crystal's structure and ground state.", "The crystal's relaxation began in space group Cm with 4 atoms in the primitive cell, and ended within 0.03 Å of the higher symmetry of space group R3m."], "on_the_method": {"known_error": "In our tests on ten ionic halides to which it gave 4 to 6 eV, HSE06 was 1.1 to 2.6 eV narrower than the measured band gap."}}, "run_times": {"this_property": ["HSE06 single point with band energies (4 atoms, 64 k-points, bands at 1 k-point): 11 s on 16 vCPUs (AMD EPYC).", "HSE06 single point (4 atoms, 32 k-points): 8 s on 16 vCPUs (AMD EPYC).", "HSE06+SOC single point (4 atoms, 32 k-points): 61 s on 16 vCPUs (AMD EPYC).", "Together these used 21 vCPU-minutes."]}}